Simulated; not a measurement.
{"material": "amorphous Si₅₀H₄₀N₁₀ at 1.798 g/cm³", "nominal_atomic_percent": {"H": 40.0, "N": 10.0, "Si": 50.0}, "how_its_cells_were_made": "Learned potentials (NEPs) cooled 6 melts of about 140 atoms (starting temperature 2600 to 3000 K) at 5.8 to 24 K/ps, at the stated density. Of several coolings of each, the amorphous one of lowest energy was annealed by the learned potential PET-MAD. The amorphous ones were 5 from NEP89 and 1 from the NEP fitted to PBEsol. VASP, in r²SCAN+rVV10 without spin, then relaxed each glass's atoms at 0 K. Springs hindered gas molecules from forming while it was hot. The density is an input. So fast a quench leaves far more dangling bonds than a real film has, and the composition may really crystallise or unmix.", "caution": "Some of these results are doubtful; see the notes after them.", "cell": "Number 5 of 6. One cell's values scatter about the glass's.", "atoms_in_the_cell": {"H": 56, "N": 14, "Si": 70}, "structure": {"method": "A learned potential's quench, last relaxed in r²SCAN+rVV10 by our DFT code.", "cubic_cell_side_angstrom": 12.701, "positions_angstrom": {"H": [[1.66, 7.31, 6.95], [9.51, 7.26, 5.48], [6.81, 9.78, 7.27], [5.81, 3.95, 8.45], [2.8, 4.59, 5.93], [5.25, 8.02, 6.67], [5.67, 7.85, 4.12], [9.5, 9.38, 11.59], [3.18, 9.2, 9.57], [8.28, 7.53, 9.39], [3.37, 11.2, 12.19], [8.11, 6.33, 1.02], [1.32, 6.11, 4.53], [9.77, 8.44, 0.88], [0.95, 2.26, 2.64], [4.47, 3.29, 7.01], [7.33, 8.24, 5.32], [4.95, 1.02, 6.52], [3.51, 1.84, 4.68], [4.89, 5.64, 6.64], [10.88, 8.39, 10.93], [2.64, 3.81, 8.1], [5.52, 1.64, 11.9], [9.73, 4.07, 7.83], [2.04, 11.54, 1.66], [8.79, 3.97, 1.19], [12.37, 11.57, 0.77], [4.46, 10.04, 7.7], [8.19, 7.66, 7.44], [7.17, 5.37, 4.95], [6.6, 11.49, 9.3], [2.79, 3.5, 3.12], [2.6, 7.19, 2.75], [8.1, 4.69, 8.59], [7.3, 1.45, 1.4], [3.95, 4.7, 1.49], [10.27, 1.83, 1.1], [10.58, 7.53, 7.76], [3.98, 1.83, 8.61], [4.38, 12.2, 8.27], [4.8, 11.0, 4.89], [11.79, 11.28, 11.18], [8.77, 10.65, 8.56], [3.7, 6.6, 4.79], [0.62, 3.64, 5.46], [7.31, 1.22, 8.86], [9.32, 2.43, 9.44], [7.85, 7.64, 3.07], [0.32, 7.91, 2.86], [0.46, 10.25, 2.56], [0.18, 1.04, 4.08], [9.16, 4.82, 10.42], [11.55, 7.66, 4.72], [10.04, 10.17, 4.64], [2.85, 12.49, 9.85], [6.75, 9.97, 3.96]], "N": [[5.72, 8.43, 9.29], [7.11, 3.19, 10.58], [6.21, 3.71, 0.65], [5.25, 6.29, 12.61], [7.15, 8.12, 11.69], [6.36, 5.86, 10.15], [3.71, 6.69, 10.24], [4.53, 8.86, 11.81], [7.31, 3.28, 3.28], [4.92, 2.07, 2.45], [6.07, 5.74, 2.6], [5.78, 8.42, 1.6], [4.95, 4.01, 4.55], [4.5, 4.03, 11.22]], "Si": [[5.58, 9.06, 7.68], [3.4, 9.8, 0.04], [6.39, 7.43, 2.89], [8.76, 12.67, 11.19], [1.89, 10.49, 6.91], [10.06, 5.26, 11.51], [8.56, 8.22, 6.12], [11.68, 10.65, 6.93], [2.84, 3.46, 11.37], [11.19, 4.38, 7.78], [6.51, 2.58, 1.93], [5.87, 3.08, 11.78], [5.33, 5.13, 1.16], [0.72, 6.77, 11.86], [4.87, 5.69, 11.03], [11.48, 1.78, 0.23], [11.53, 6.59, 8.42], [7.26, 11.35, 3.64], [11.82, 3.73, 11.6], [11.85, 3.57, 5.7], [12.52, 0.94, 9.5], [12.4, 3.25, 9.4], [3.81, 10.44, 3.91], [2.03, 6.32, 9.96], [2.71, 12.19, 2.84], [1.13, 12.66, 4.44], [4.79, 9.84, 1.92], [3.96, 0.75, 7.59], [8.74, 2.64, 4.09], [0.59, 10.61, 10.76], [0.95, 7.47, 8.25], [2.15, 9.25, 5.0], [9.74, 0.49, 4.01], [9.23, 5.36, 0.94], [2.41, 7.07, 4.23], [5.99, 11.83, 1.62], [0.2, 10.52, 4.89], [0.83, 2.44, 1.17], [6.87, 4.43, 9.36], [1.16, 9.05, 12.45], [9.49, 10.38, 6.03], [12.29, 0.17, 7.32], [1.68, 0.04, 10.74], [10.86, 1.45, 5.92], [1.89, 0.11, 6.62], [4.21, 0.73, 1.59], [2.55, 1.41, 12.55], [12.46, 10.16, 1.26], [4.26, 4.41, 6.09], [8.53, 1.89, 6.4], [7.94, 11.01, 9.75], [8.21, 12.33, 5.56], [11.6, 7.65, 3.23], [11.09, 0.22, 11.21], [9.27, 11.27, 2.39], [6.42, 4.64, 3.91], [5.73, 7.94, 12.66], [0.39, 9.72, 8.54], [6.97, 7.47, 10.07], [1.87, 4.04, 9.35], [8.06, 1.87, 9.98], [1.11, 4.52, 0.0], [11.03, 5.57, 2.36], [11.36, 6.99, 10.75], [10.45, 4.22, 4.0], [8.03, 9.64, 11.62], [7.98, 11.48, 0.39], [10.43, 9.25, 1.95], [4.0, 2.84, 3.7], [4.24, 8.36, 10.19]]}}, "density": {"method": "It's an input.", "g_per_cm3": 1.8}, "pressure": {"method": "The static pressure at that density, in r²SCAN+rVV10 by our DFT code.", "known_error": "It was within 1.5 GPa of VASP's in 19 films. It depends on the quench, and isn't a prediction of a deposited film's stress.", "gpa": 0.7}, "thermal_conductivity": {"method": "Calculated by the harmonic theory of Allen and Feldman, in r²SCAN+rVV10 without spin, by our plane-wave PAW DFT code. That relaxed the cell's atoms again at its volume, to 0.003 eV/Å, and found its force constants by perturbation theory, at 500 eV and the k-point (¼, ¼, ¼). They were interpolated to 4×4×4 wavevectors. The long-ranged forces of the Born charges are left out in this cell, where the filled and empty levels at that k-point, which may be a defect's, lie within 0.5 eV, and the levels there are smeared by 0.05 eV. A mode's diffusivity sums its couplings to the others by the heat flux, and we gave that sum's delta function a Gaussian's standard deviation of 1.2 meV, which is four spacings of the lower half of the modes. The modes have Bose–Einstein statistics, and the structure is frozen at every temperature. Anharmonicity, the long free paths of sound waves, any electrons' heat and a film's interfaces are left out.", "known_error": "It failed its check, and can read far too low. For 17 films of silicon nitride, silicon and carbon at room temperature, it gave a median 0.7 of the measured value, and 0.4 to 1.0 for eight in ten. It told them apart no better than one constant does. Hydrogenated silicon came out at a third of the measured value, and a bulk diamond-like carbon at under a tenth. Three carbon films read 0.8 to 1.5 at room temperature, and 0.4 to 0.9 at 100 K.", "at_300_k_w_per_m_k": 0.406, "along_x_y_and_z_at_300_k_w_per_m_k": [0.37, 0.472, 0.375], "by_temperature_w_per_m_k": {"100 K": 0.259, "150 K": 0.323, "200 K": 0.362, "250 K": 0.388, "300 K": 0.406, "400 K": 0.428, "500 K": 0.44, "600 K": 0.448}}, "notes_on_the_results": {"caution": ["Some or all of this glass's cells have partly unmixed, into domains about as wide as a cell. So the values can depend on the cell's size, and needn't be a uniform glass's."]}, "run_times": ["r²SCAN+rVV10 relaxation, perturbation theory and Allen–Feldman sums in our DFT code (140 atoms): 1,577 s on 16 vCPUs (AMD EPYC)."]}